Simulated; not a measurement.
{"formula": "CaHfBi", "space_group": "P4/nmm", "property": "orbital make-up of the electronic states", "method": {"name": "r²SCAN+rVV10, with Löwdin's projections of the states", "program": "our DFT code", "known_error": "In our tests on 61 crystals, our DFT code and VASP agreed within 0.05 eV on a centre and 1 point on a share nine times in ten, but another choice of orbitals often changes a share by 10 to 60% of itself, and typically moves a centre by 0.1 eV, or by 0.3 for an early metal's d and 0.7 for a metal's p."}, "notes": ["Our DFT code projects the states on free atoms' orbitals, made orthogonal by Löwdin's method, and our own script averages over energy, so counts and shares are approximate.", "A shell's centre is the mean energy of the middle 80% of its filled states, over all its element's atoms, and its marks are the means around their 10% and 90% points. Its count includes its share of the bonds, so a formally empty shell has one too.", "Energies are from the Fermi level, and states are counted down to −17 eV. A shell may have gaps between its marks, so its centre is a mean and needn't be a level. Weight in a distant band can pull a mark far out, and the centre too.", "Densities of states are of both spins, and are converged to about 5%, except beside narrow peaks and in dips. Those at the Fermi level are averaged over about 0.1 eV, so beside a steep edge they take in its tail.", "The rest of the states lies in shells that aren't named, such as most elements' outer s, or in no orbital, as between the atoms. Most metals' empty p shells aren't projected on, so their neighbours' counts and shares take in part of that weight.", "The empty d shell of Ca is projected on for the shares, and not for the counts.", "The d shell of Ca is wide enough to take in part of the neighbours' states, so its weight at the Fermi level can be too high.", "These states are calculated without spin–orbit coupling, which would split Bi 6p and Hf 5d."], "structure": {"origin_choice": 2, "cell": {"a": 4.378, "c": 8.439}, "sites": [["Ca", "2c", 0.25, 0.25, 0.3397], ["Hf", "2a", 0.75, 0.25, 0], ["Bi", "2c", 0.25, 0.25, 0.7362]], "relaxed_in": "r²SCAN+rVV10", "starting_structure": "a calculated one from the Alexandria database"}, "values": {"filled_shells": {"Hf 5d": {"electrons_per_atom": 3.2, "centre_eV": -1.37, "lower_mark_eV": -4.6, "upper_mark_eV": -0.3}, "Bi 6s": {"electrons_per_atom": 1.7, "centre_eV": -11.41, "lower_mark_eV": -11.8, "upper_mark_eV": -9.8}, "Bi 6p": {"electrons_per_atom": 4.3, "centre_eV": -2.98, "lower_mark_eV": -4.6, "upper_mark_eV": -1.4}}, "states_at_the_fermi_level_per_eV_per_atom": 0.29, "mean_states_per_eV_per_atom_in_ranges_from_the_fermi_level": {"−1.5 to 0 eV": 0.69, "−0.3 to 0 eV": 0.42, "0 to 0.3 eV": 0.25, "0 to 1.5 eV": 0.59}, "shares_at_the_fermi_level_percent": {"Hf 5d": 77, "Ca 3d": 10, "Bi 6p": 5, "the rest": 8}, "states_at_the_fermi_level_per_eV_per_atom_of_its_element": {"Ca 3d": 0.084, "Hf 5d": 0.66, "Bi 6s": 0.003, "Bi 6p": 0.039}}, "ground_state": {"method": "r²SCAN+rVV10", "program": "our DFT code", "energy_above_hull_meV_per_atom": 73, "magnetic_order": "none"}, "notes_on_the_results": {"notes": ["Within 1.5 eV of the Fermi level the density of states, per eV and atom and averaged over about 0.1 eV, is highest (1.93) at −0.75 eV. It stays above half of that from −0.93 to −0.58 eV. Within 1.5 eV of the Fermi level it is lowest (0.12) at −1.35 eV."]}, "run_times": {"this_property": ["Our DFT code, r²SCAN+rVV10 single point with density of states, 2 runs (6 atoms, 320 k-points, 1,800-point k-mesh for the density of states): 14 to 15 s each on 16 vCPUs (AMD EPYC).", "Of these, the runs added for the analysis of the shells (methods run: r²SCAN+rVV10) used 4.0 vCPU-minutes.", "Of these, the runs added for the analysis of the Fermi level (methods run: r²SCAN+rVV10) used 3.7 vCPU-minutes.", "A calculation may also rest on runs that weren't added for it."]}}